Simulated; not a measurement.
{"formula": "BAs", "crystal": "BAs", "space_group": "F-43m", "property": "how much a point defect lowers the lattice thermal conductivity", "of": {"defect": "Fe on B's site", "site": "4a (0, 0, 0)", "charge": 1, "unpaired_electrons": 0, "guest's_distance_from_that_site_in_r²SCAN_Å": 0.0, "masses_amu": {"Fe": 55.8, "B": 10.8}, "1e20_per_cm3_as_percent_of_the_atoms": 0.14}, "series": ["Defects on B's site in BAs, at a charge of +1, as scatterers of heat", "Fe on B's site in BAs, at each charge, as a scatterer of heat", "Fe on B's site in different crystals, at a charge of +1, as a scatterer of heat"], "method": {"programs": "VASP 6.6.1 for the forces, phono3py 4.13 for three-phonon scattering and the Boltzmann equation, FourPhonon 1.3 for four-phonon scattering, and our own scripts for the sum over the three lowest branches, isotope scattering (by Tamura's formula), relaxations, force constants and T-matrix", "steps": ["The defect's spin and starting structure were taken from a separate search of ours in VASP, among several structures.", "It was relaxed in r²SCAN in supercells of 64 and 216 sites, and from r²SCAN's structure in HSE06 and in PBEsol in 64, each at that method's own lattice constants, in a uniform background charge. Since one k-point can distort a defect in the small supercell, r²SCAN relaxed it there with 4 symmetric ones, and the force that one alone then leaves was taken out of the other two methods' relaxations. Its distances and stretching constants are given for the large supercell in r²SCAN, and for the small one in the other two.", "In each of those, force constants were calculated for the guest and its first neighbours, and for any far-moved or spin-bearing atoms and their neighbours, by moves of ±0.02 Å, with symmetry used for equivalent atoms. In r²SCAN's small supercell that was done for the nearest 17 atoms, out to about the second neighbours, and every method takes the outer ones' part from there. HSE06 and PBEsol take the change from the small supercell to the large one from r²SCAN. Further out, to about 9 Å, the change in the force constants comes from the defect's strain and the pure crystal's third-order constants.", "Each phonon's rate of scattering is the T-matrix's, which holds to all orders for one defect in an endless crystal (after Mingo and others, 2010). It's averaged over the defect's orientations, multiplied by the concentration, and added to the phonon's other rates. A rate that is given for a frequency is a weighted mean over the phonons within about 12% of it, each scaled to it as the fourth power (or within about 20% and as the square, for the pure crystal's). So near a sharp resonance it can be far from the rate at that very frequency. Mass and bonds interfere, so their separate parts don't add up to the whole. A resonance here is a frequency at which one scattering channel's phase shift rises through an odd multiple of π/2, where that channel scatters as strongly as it can. It may be sharp or very broad, and is counted only if the shift goes on by at least 0.1π before it falls back. The shifts are found with the crystal's spectrum smoothed over about 0.2% of its highest frequency, so a resonance that needs a sharper feature of that spectrum, such as a flat band's edge, isn't counted. In 200 tests on coarser grids of frequencies and wavevectors, 96% gave the same result within 3%. In the others the lowest resonance moved by up to 60%, or was found on only one grid.", "The pure crystal was relaxed in each method, at 0 K and with no thermal expansion. HSE06's was relaxed in r²SCAN with the hybrid's change in the forces and stress added, as found in a supercell of 64 atoms.", "Its harmonic force constants come from moving each atom by ±0.02 Å, in r²SCAN in a supercell of 216 atoms. HSE06's and PBEsol's are those, plus the method's own difference from r²SCAN in 64 atoms. Each supercell has one k-point, away from Γ, and a cutoff of 420 eV. The dipoles' long-range part has VASP's Born charges in PBEsol, and the electronic permittivity in r²SCAN from our DFT code.", "Its third- and fourth-order constants were fitted to the forces in small, randomly shaken supercells, in r²SCAN and in PBEsol. HSE06 has no fit of its own. It takes r²SCAN's, with the third order multiplied by 1.04, the ratio of the two methods' cubic forces in one shaken supercell.", "The conductivity is the lattice's alone, with three-phonon, four-phonon and natural isotope scattering, and is a mean over directions unless one is named. Relaxation times were summed over a mesh of 29,791 wavevectors, except in the three lowest branches, which our own script summed over 6,000 distinct ones that crowd towards Γ. There the three- and four-phonon rates are interpolated, with the three-phonon ones near Γ calculated on meshes two and four times as fine. For longer waves than were calculated, both are taken to fall as the square of the frequency. What the full solution of the Boltzmann equation adds to the relaxation times' result was taken from a mesh of 9,261 wavevectors, and the tunnelling between branches was added."], "known_error": "This method missed our pass mark against measurements at 300 K. For 11 impurities that give few free carriers, r²SCAN's added thermal resistivity is typically off by a factor of 1.6, either way, where the mark was 1.5. The worst three are off by 2.5 to 3, and the conductivity itself typically by 22%. Of 21 pairs of their samples that differ clearly, 15 are in the right order. A twelfth impurity gave no result. It's much worse for dopants that give free carriers. For five in Si, 3C-SiC and GaN, the measured added resistivity is typically four times r²SCAN's, and can be far more, probably because the carriers' own scattering is left out. So these values aren't those of a crystal with that many free carriers. The change in the force constants is cut off beyond the nearest atoms, in every method alike. Against r²SCAN's own forces for a frozen sound wave, on ten dopants, that put the bonds' part of the scattering off by about 10% in the middle of the acoustic band, and by a typical factor of 1.5 (2.7 at worst) at the lowest frequencies tested, either way. Against published calculations of 12 defects, r²SCAN's added resistivity is within 40% for nine. For three shallow dopants it's about two to four times smaller than theirs, which we haven't explained."}, "results": {"r²SCAN": {"mean_conductivity_at_300_K_without_free_carriers_W_per_m_K": {"pure": 1450, "1e17 per cm³": 1410, "1e18 per cm³": 1190, "1e19 per cm³": 562, "1e20 per cm³": 160, "1e21 per cm³": 52.9}, "defects_per_cm3_that_lower_it_by": {"a tenth": 5.1e+17, "half": 5.8e+18}, "with_1e20_defects_per_cm3": {"fall_at_300_K_percent": 89, "added_thermal_resistivity_at_300_K_m_K_per_kW": 5.6, "conductivity_at_300_K_with_part_of_the_scattering_W_per_m_K": {"the change of mass alone": 316, "the change of the bonds alone": 196}, "other_conductivities_W_per_m_K": {"at 200 K": {"pure": 2620, "with_defects": 213}, "at 400 K": {"pure": 882, "with_defects": 134}, "at 600 K": {"pure": 435, "with_defects": 105}, "with boundaries that limit free paths to 20 nm, at 300 K": {"pure": 24.7, "with_defects": 18.7}, "with boundaries that limit free paths to 100 nm, at 300 K": {"pure": 111, "with_defects": 50.5}, "with boundaries that limit free paths to 1000 nm, at 300 K": {"pure": 617, "with_defects": 101}}, "below_which_half_of_the_heat_is_carried_by_relaxation_times_at_300_K": {"frequency_THz": {"pure": 5.7}, "free_path_nm": {"pure": 870}}, "mean_scattering_rates_of_phonons_at_300_K_per_ns": {"1.5 THz": {"by_the_defects": 0.29, "by_their_mass_alone": 0.089, "by_their_bonds_alone": 0.19, "in_the_pure_crystal": 3.8}, "2 THz": {"by_the_defects": 1.1, "by_their_mass_alone": 0.32, "by_their_bonds_alone": 0.62, "in_the_pure_crystal": 7.9}, "3 THz": {"by_the_defects": 14, "by_their_mass_alone": 2.4, "by_their_bonds_alone": 3.7, "in_the_pure_crystal": 8.1}, "4 THz": {"by_the_defects": 130, "by_their_mass_alone": 17, "by_their_bonds_alone": 50, "in_the_pure_crystal": 4.7}, "6 THz": {"by_the_defects": 58, "by_their_mass_alone": 16, "by_their_bonds_alone": 56, "in_the_pure_crystal": 3.8}, "8 THz": {"by_the_defects": 30, "by_their_mass_alone": 7.3, "by_their_bonds_alone": 28, "in_the_pure_crystal": 9.2}}}, "lowest_resonance": {"frequency_THz": 3.8}, "the_guest's_neighbours": [{"to": "4 As", "distance_Å": 2.21, "stretching_constant_eV_per_Å2": 13.0}], "B's_neighbours_in_the_pure_crystal": [{"to": "4 As", "distance_Å": 2.07, "stretching_constant_eV_per_Å2": 8.2}], "principal_stiffnesses_against_moving_that_atom_alone_eV_per_Å2": {"Fe": [21.3, 21.3, 21.3], "B in the pure crystal": [16.8, 16.8, 16.8]}}, "HSE06": {"mean_conductivity_at_300_K_without_free_carriers_W_per_m_K": {"pure": 1620, "1e17 per cm³": 1580, "1e18 per cm³": 1310, "1e19 per cm³": 588, "1e20 per cm³": 163, "1e21 per cm³": 52.9}, "defects_per_cm3_that_lower_it_by": {"a tenth": 4.5e+17, "half": 5.1e+18}, "with_1e20_defects_per_cm3": {"fall_at_300_K_percent": 90, "added_thermal_resistivity_at_300_K_m_K_per_kW": 5.5, "conductivity_at_300_K_with_part_of_the_scattering_W_per_m_K": {"the change of mass alone": 338, "the change of the bonds alone": 197}, "other_conductivities_W_per_m_K": {"at 200 K": {"pure": 2810, "with_defects": 218}, "at 400 K": {"pure": 1010, "with_defects": 137}, "at 600 K": {"pure": 505, "with_defects": 109}, "with boundaries that limit free paths to 20 nm, at 300 K": {"pure": 25.3, "with_defects": 19.0}, "with boundaries that limit free paths to 100 nm, at 300 K": {"pure": 114, "with_defects": 50.9}, "with boundaries that limit free paths to 1000 nm, at 300 K": {"pure": 657, "with_defects": 102}}, "below_which_half_of_the_heat_is_carried_by_relaxation_times_at_300_K": {"frequency_THz": {"pure": 5.8}, "free_path_nm": {"pure": 960}}, "mean_scattering_rates_of_phonons_at_300_K_per_ns": {"1.5 THz": {"by_the_defects": 0.32, "by_their_mass_alone": 0.085, "by_their_bonds_alone": 0.22, "in_the_pure_crystal": 3.2}, "2 THz": {"by_the_defects": 1.2, "by_their_mass_alone": 0.3, "by_their_bonds_alone": 0.72, "in_the_pure_crystal": 6.8}, "3 THz": {"by_the_defects": 19, "by_their_mass_alone": 2.3, "by_their_bonds_alone": 4.5, "in_the_pure_crystal": 7.6}, "4 THz": {"by_the_defects": 130, "by_their_mass_alone": 16, "by_their_bonds_alone": 74, "in_the_pure_crystal": 4.7}, "6 THz": {"by_the_defects": 63, "by_their_mass_alone": 17, "by_their_bonds_alone": 61, "in_the_pure_crystal": 3.5}, "8 THz": {"by_the_defects": 31, "by_their_mass_alone": 7.3, "by_their_bonds_alone": 29, "in_the_pure_crystal": 8.4}}}, "lowest_resonance": {"frequency_THz": 3.7}, "the_guest's_neighbours": [{"to": "4 As", "distance_Å": 2.21, "stretching_constant_eV_per_Å2": 13.4}], "B's_neighbours_in_the_pure_crystal": [{"to": "4 As", "distance_Å": 2.06, "stretching_constant_eV_per_Å2": 8.9}], "principal_stiffnesses_against_moving_that_atom_alone_eV_per_Å2": {"Fe": [21.1, 21.1, 21.1], "B in the pure crystal": [17.8, 17.8, 17.8]}}, "PBEsol": {"mean_conductivity_at_300_K_without_free_carriers_W_per_m_K": {"pure": 1250, "1e17 per cm³": 1230, "1e18 per cm³": 1060, "1e19 per cm³": 531, "1e20 per cm³": 157, "1e21 per cm³": 51.9}, "defects_per_cm3_that_lower_it_by": {"a tenth": 6.2e+17, "half": 7e+18}, "with_1e20_defects_per_cm3": {"fall_at_300_K_percent": 87, "added_thermal_resistivity_at_300_K_m_K_per_kW": 5.6, "conductivity_at_300_K_with_part_of_the_scattering_W_per_m_K": {"the change of mass alone": 315, "the change of the bonds alone": 188}, "other_conductivities_W_per_m_K": {"at 200 K": {"pure": 2250, "with_defects": 212}, "at 400 K": {"pure": 770, "with_defects": 131}, "at 600 K": {"pure": 382, "with_defects": 101}, "with boundaries that limit free paths to 20 nm, at 300 K": {"pure": 24.3, "with_defects": 18.3}, "with boundaries that limit free paths to 100 nm, at 300 K": {"pure": 108, "with_defects": 49.0}, "with boundaries that limit free paths to 1000 nm, at 300 K": {"pure": 569, "with_defects": 97.7}}, "below_which_half_of_the_heat_is_carried_by_relaxation_times_at_300_K": {"frequency_THz": {"pure": 5.4}, "free_path_nm": {"pure": 840}}, "mean_scattering_rates_of_phonons_at_300_K_per_ns": {"1.5 THz": {"by_the_defects": 0.37, "by_their_mass_alone": 0.1, "by_their_bonds_alone": 0.24, "in_the_pure_crystal": 3.5}, "2 THz": {"by_the_defects": 1.4, "by_their_mass_alone": 0.36, "by_their_bonds_alone": 0.79, "in_the_pure_crystal": 7.3}, "3 THz": {"by_the_defects": 31, "by_their_mass_alone": 3.0, "by_their_bonds_alone": 5.4, "in_the_pure_crystal": 6.9}, "4 THz": {"by_the_defects": 97, "by_their_mass_alone": 21, "by_their_bonds_alone": 88, "in_the_pure_crystal": 4.9}, "6 THz": {"by_the_defects": 51, "by_their_mass_alone": 13, "by_their_bonds_alone": 48, "in_the_pure_crystal": 4.0}, "8 THz": {"by_the_defects": 28, "by_their_mass_alone": 5.5, "by_their_bonds_alone": 26, "in_the_pure_crystal": 11}}}, "lowest_resonance": {"frequency_THz": 3.5}, "the_guest's_neighbours": [{"to": "4 As", "distance_Å": 2.2, "stretching_constant_eV_per_Å2": 12.9}], "B's_neighbours_in_the_pure_crystal": [{"to": "4 As", "distance_Å": 2.07, "stretching_constant_eV_per_Å2": 8.4}], "principal_stiffnesses_against_moving_that_atom_alone_eV_per_Å2": {"Fe": [20.8, 20.8, 20.8], "B in the pure crystal": [16.6, 16.6, 16.6]}}}, "agreement": "At 300 K, 1e20 of these defects per cm³ lower the mean conductivity by 89% in r²SCAN, 90% in HSE06 and 87% in PBEsol. So the methods agree closely on the added resistivity, whose largest value is 1.01 times the smallest. Beside that of the B that it replaces, the guest's mean stiffness is 27% higher in r²SCAN, 18% higher in HSE06 and 25% higher in PBEsol. In every method the change of the bonds alone scatters more than that of mass. The lowest resonance is at 3.8 THz in r²SCAN, 3.7 THz in HSE06 and 3.5 THz in PBEsol.", "structure": {"host": {"cell_in_Å": {"r²SCAN": {"a": 4.787}, "HSE06": {"a": 4.768}, "PBEsol": {"a": 4.778}}, "sites_in_r²SCAN": [["B", "4a", 0.0, 0.0, 0.0], ["As", "4c", 0.25, 0.25, 0.25]], "starting_structure": "a measured one from the Crystallography Open Database"}, "the_guest's_place_in_r²SCAN_as_fractions_of_the_cell": [0.0, 0.0, 0.0], "nearby_atoms_in_r²SCAN_in_Å_from_the_guest_with_x_along_a_and_y_in_the_plane_of_a_and_b": [["Fe", 0.0, 0.0, 0.0], ["As", 1.27, 1.27, 1.28], ["As", -1.28, -1.28, 1.28], ["As", -1.28, 1.27, -1.27], ["As", 1.27, -1.28, -1.27], ["B", 2.42, 2.42, -0.01], ["B", -2.42, -2.42, -0.01], ["B", -2.42, -0.01, -2.42], ["B", 0.01, 2.42, -2.42], ["B", 2.42, -0.01, 2.42], ["B", 0.01, -2.42, 2.42], ["B", 2.42, -2.42, 0.01], ["B", -0.01, -2.42, -2.42], ["B", 2.42, 0.01, -2.42], ["B", -2.42, 2.42, 0.01], ["B", -2.42, 0.01, 2.42], ["B", -0.01, 2.42, 2.42]]}, "notes": {"on all the methods": ["These values are for this defect alone, spread at random, with no clusters or precipitates. The higher concentrations may be far more than the crystal can dissolve.", "A charged defect comes with free carriers or with other defects that balance its charge, and their own scattering is left out, as is any heat that carriers conduct. For a shallow dopant, the free carriers can scatter more than the dopant does.", "Spin–orbit coupling is left out.", "In r²SCAN, the added resistivity at 1e20 per cm³ changes by 3.7% without the finest mesh of wavevectors, by relaxation times, and by 1.1% if the second neighbours' own force constants come from the strain alone.", "In the small supercell, one k-point leaves a force of up to 0.22 eV/Å in r²SCAN on the structure that was relaxed with several. So the defect feels its periodic images strongly there, and the other methods' differences from r²SCAN are less sure.", "The pure crystal's own force constants and scattering rates were calculated once beforehand, in 80 core-hours, which the runs below leave out.", "VASP prints its BRMIX warning once in a charged cell's first, rough run, since that starts from neutral atoms' density. That one is harmless."], "on r²SCAN": ["Left free, it lost some of the symmetry of r²SCAN's structure in the small supercell, but gained only 4 meV by that. The single k-point lacks that symmetry too and is the likely cause, so it was relaxed again with the symmetry held, and that is the structure used."], "on PBEsol": ["Left free, it lost some of the symmetry of r²SCAN's structure in the small supercell, but gained under 1 meV by that. The single k-point lacks that symmetry too and is the likely cause, so it was relaxed again with the symmetry held, and that is the structure used."]}, "run_times": ["r²SCAN relaxation in VASP, 3 runs (64 to 216 atoms): 196 to 746 s each on 32 vCPUs (AMD EPYC).", "r²SCAN relaxation in VASP (64 atoms): 51 s on 16 vCPUs (AMD EPYC).", "r²SCAN force constants in VASP (64 atoms): 564 s on 16 vCPUs (Intel Xeon).", "the change in the force constants, and the supercell's stability, 4 runs: 1 to 2 s each on 4 vCPUs (AMD EPYC, Intel Xeon).", "r²SCAN force constants in VASP (216 atoms): 1,365 s on 32 vCPUs (AMD EPYC).", "the change in the force constants, matched between the supercells, 3 runs: 1 to 2 s each on 4 vCPUs (Intel Xeon).", "the T-matrix, and the Boltzmann equation in phono3py, 3 runs: 270 to 289 s each on 16 vCPUs (Intel Xeon).", "the scattering's phase shifts, for any resonances, 3 runs: 84 to 95 s each on 16 vCPUs (AMD EPYC, Intel Xeon).", "HSE06 relaxation in VASP (64 atoms): 1,213 s on 16 vCPUs (AMD EPYC).", "HSE06 force constants in VASP (64 atoms): 2,802 s on 16 vCPUs (AMD EPYC).", "PBEsol relaxation in VASP, 2 runs (64 atoms): 63 to 81 s each on 16 vCPUs (AMD EPYC).", "PBEsol force constants in VASP (64 atoms): 123 s on 16 vCPUs (Intel Xeon)."]}